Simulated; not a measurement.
{"formula": "Cs2Gd2Bi2S", "space_group": "I4/mmm", "property": "Mössbauer parameters", "of": {"nucleus": "155Gd"}, "method": {"name": "r²SCAN+rVV10", "program": "dft", "known_error": "In our tests its isomer shifts missed 17 measured ones by 0.02 mm/s on average, of a range of 0.7."}, "notes": ["The parameters are for atoms at rest. Velocities are for the γ ray of 86.5 keV. The coupling is eQVzz, for the ground level's tabulated quadrupole moment Q of +1270 mb (Stone, IAEA, INDC(NDS)-0833, 2021).", "The isomer shift is against a source in SmPd₃, from the density at the nucleus by a straight line that is fitted to the measured shifts of 17 sites. Thirteen of those sites are in closely related silicides, and none is in an oxide. In our tests on three metals, Vzz was 0.4 to 1.6 times the measured one.", "Spin–orbit coupling is left out, which can move the gradients at and beside Gd and Bi. In our tests it moved some heavy elements' by next to nothing, and Bi's in Bi₂Se₃ by over half.", "The gradients are those of the magnetic state, whose order, uneven filling of the orbitals or slight distortion can give a site a gradient or an asymmetry that the structure's symmetry forbids.", "Where the asymmetry is near 1, the signs and Vzz's axis say little."], "caution": "The crystal's structure or ground state is in some doubt; see the notes after the results.", "structure": {"cell": {"a": 5.333, "c": 19.408}, "sites": [["Cs", "4e", 0, 0, 0.1834], ["Gd", "4c", 0, 0.5, 0], ["Bi", "4e", 0, 0, 0.3945], ["S", "2a", 0, 0, 0]], "relaxed_in": "r²SCAN+rVV10", "starting_structure": "a guess, made by putting other elements into another crystal's structure, and relaxing or resizing it with learned potentials"}, "values": {"sites": {"Gd": {"isomer_shift_mm_per_s": 0.5, "quadrupole_coupling_mm_per_s": 7.06, "Vzz_1e21_V_per_m2": 16.0, "asymmetry": 0.98}}}, "ground_state": {"method": "r²SCAN+rVV10", "program": "dft", "energy_above_hull_meV_per_atom": 4, "magnetic_order": "ferromagnetic", "kind_of_order_is_decided_in_this_method": false}, "notes_on_the_results": {"notes": ["At Gd the asymmetry is so near 1 that the quadrupole coupling and Vzz have no sign.", "No hyperfine field is given, since in our tests at Eu and Gd its contact part was 3 to 8 times the whole measured field.", "The remaining notes are on the crystal's structure and ground state.", "The magnetic order is undecided, since the lowest states are too close to rank with confidence.", "r²SCAN+rVV10 can choose the wrong magnetic order in a metal."]}, "run_times": {"this_property": ["r²SCAN+rVV10 single point with electric field gradients, 2 runs (7 atoms, spin-polarised): 73 s (800 k-points) and 89 s (1,728 k-points) on 16 vCPUs (Intel Xeon)."]}}